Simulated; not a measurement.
{"formula": "BaMg5Si2", "space_group": "Immm", "property": "plasma frequency and Fermi velocity", "method": {"name": "r²SCAN", "program": "The DFT code and BoltzTraP2 26.3.1", "known_error": "In our tests on 28 metals, its plasma frequencies missed the measured ones by 13% in the median and were mostly too high, most of all in the magnets Fe and FeSn, at 1.7 and 2.6 times the measured."}, "notes": ["BoltzTraP2 interpolated the bands from 1272 irreducible k-points. The sums over the Fermi surface are at 300 K, without spin–orbit coupling. The plasma frequency is Drude's, unscreened. All electrons are taken to have one mean free path λ, which isn't calculated. Correlations that make electrons heavier are left out."], "structure": {"cell": {"a": 4.369, "b": 8.048, "c": 10.861}, "sites": [["Ba", "2a", 0, 0, 0], ["Mg", "2d", 0.5, 0, 0.5], ["Mg", "8l", 0, 0.1839, 0.3476], ["Si", "4j", 0.5, 0, 0.2501]], "relaxed_in": "r²SCAN", "starting_structure": "a calculated one from the Alexandria database"}, "values": {"plasma_frequency_eV": 1.87, "rms_fermi_velocity_1e5_m_per_s": 3.64, "resistivity_times_mean_free_path_1e-16_ohm_m2": 56.1, "lowest_plasma_frequency_eV": 1.57, "highest_plasma_frequency_eV": 2.03, "resistivity_times_mean_free_path_along_best_axis_1e-16_ohm_m2": 45.2, "resistivity_times_mean_free_path_along_worst_axis_1e-16_ohm_m2": 80.3}, "ground_state": {"method": "r²SCAN", "program": "dft", "energy_above_hull_meV_per_atom": 20, "magnetic_order": "none"}, "notes_on_the_results": {"notes": ["The plasma frequency is 2.03 eV along c, 1.97 along b and 1.57 along a, with a root mean square of 1.87. On their own k-mesh, these sums have 0.24 states per eV and atom at the Fermi level.", "The resistivity times λ is 45.2 × 10⁻¹⁶ Ω m² along c, 53.0 along b and 80.3 along a, with a harmonic mean of 56.1."]}, "run_times": {"this_property": ["r²SCAN single point with band energies (8 atoms, 288 k-points, bands at 78 k-points): 18 s on 4 vCPUs (AMD EPYC).", "r²SCAN single point with band energies, 6 runs (8 atoms, 288 k-points): from 10 s (bands at 188 k-points) to 26 s (bands at 1,272 k-points) on 16 vCPUs (AMD EPYC), summing to 96 s.", "BoltzTraP2, band interpolation and Boltzmann transport, 4 runs (8 atoms, 4 bands): from 4 s (78 irreducible k-points) to 20 s (1,272 irreducible k-points) on 4 vCPUs (AMD EPYC), summing to 35 s.", "Together these used 29 vCPU-minutes."]}}